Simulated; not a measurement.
{"formula": "Li2SnSe3", "space_group": "Cc", "property": "point defect", "of": {"defect": "Se vacancy", "site": ["Se", "4a", 0.1235, 0.0972, 0.3746]}, "method": {"name": "HSE06 supercell at one k-point, with the atoms held where r²SCAN+rVV10 left them after a search in PBEsol, and corrected for its size", "program": "VASP 6.6.1, with our DFT code for the band gap and the permittivities, and pydefect 0.10.1 for the correction", "known_error": "Seven anion vacancies' levels were 0.5 eV from measured ones on average."}, "notes": ["Only the nearest neighbours are listed, so longer bonds may be left out.", "The remaining notes are on the crystal's structure and ground state.", "The gap in r²SCAN+rVV10 is typically 20 to 30% too narrow, by our tests."], "caution": "Some of these results are doubtful; see the notes after them.", "structure": {"cell": {"a": 12.522, "b": 7.21, "c": 7.826, "beta": 120.98}, "sites": [["Li", "4a", 0, 0.0658, 0], ["Li", "4a", 0.1739, 0.4123, 0.5264], ["Sn", "4a", 0.3172, 0.0852, -0.0068], ["Se", "4a", 0.1235, 0.0972, 0.3746], ["Se", "4a", 0.2921, 0.4174, 0.897], ["Se", "4a", 0.4575, 0.0797, 0.3828]], "relaxed_in": "r²SCAN+rVV10", "starting_structure": "a measured one from the Crystallography Open Database"}, "values": {"host_band_gap_eV": 2.21, "stable_charges": [2, 1, 0], "further_charges_may_be_stable": true, "transition_levels": [{"charges": "+2/+1", "above_valence_band_eV": 0.31, "below_conduction_band_eV": 1.89}, {"charges": "+1/0", "above_valence_band_eV": 0.52, "below_conduction_band_eV": 1.69}]}, "ground_state": {"method": "r²SCAN+rVV10", "program": "our DFT code", "energy_above_hull_meV_per_atom": 0, "magnetic_order": "none"}, "notes_on_the_results": {"notes": ["Charges from +2 to 0 were calculated, in a supercell of 48 atoms whose images lie 10.6 Å apart. There, at one mean-value k-point, away from Γ, VASP relaxed nine defect structures with PBEsol, and then, with r²SCAN+rVV10, the best at each charge that the defect held. A relaxation stops, often at its first step in the second functional, once it is predicted to gain under 4 meV more in the first or 8 meV in the second, and that gain is counted. One that runs out of steps may have up to 50 meV left. The size correction (after Kumagai and Oba) uses a static permittivity of 7.1 to 9.6 by axis. Of two sites it is on the one that is lowest at a charge of +2, by 0.06 eV in PBEsol. Its other charges were started only there, and on another site its levels may differ.", "VASP then ran HSE06 on three of the defect's structures and on the perfect cell, with the atoms held. Those are the states that were stable in r²SCAN or might become so, and the hybrid hasn't tested any other charge. The valence-band top is the perfect cell's highest level, moved by r²SCAN's step from its k-point to the true top, and the gap of 2.2 eV is HSE06's by our DFT code. These values leave out spin–orbit coupling, which narrows the ground state's gap by 0.07 eV.", "As the Fermi level rises through the gap, the defect's charge goes from +2 to +1, then 0. (+2/+1) lies 0.31 eV above the valence-band top and 1.89 eV below the conduction-band bottom. (+1/0) lies 0.52 eV above the valence-band top and 1.69 eV below the conduction-band bottom. No negative state was found to be stable in the gap.", "Counting from the valence-band top, the study from r²SCAN+rVV10's energies, in the same gap, has (+2/+1) at 0.15 eV; (+1/0) at 0.44 eV.", "At a charge of +2, one Li atom nearby moves 1.2 Å away from the site, and then has 4 Se at 2.51 to 2.73 Å. At a charge of +1, with one unpaired electron and 62% of the atoms' spin on one Sn and one Se, one Li atom nearby moves 1.1 Å away from the site, and then has 4 Se at 2.49 to 2.72 Å. At a charge of 0, one Li atom nearby moves 1.1 Å away from the site, and then has 4 Se at 2.49 to 2.71 Å.", "It didn't settle on every site, so a lower one may have been missed. No run was made at a negative charge, since the search stops where PBEsol shows no level of the defect's own for more electrons, so such a state isn't ruled out.", "The charge +1 is stable by only 0.11 eV, which is within this method's error, so it may not be stable at all. In the study in r²SCAN, the last hole at a charge of +2 is bound hardly more deeply, if at all, than one that traps itself in the perfect crystal, which gains 0.15 eV with its self-interaction avoided. So it may belong or pass to the host, and that charge may not be stable."]}, "run_times": {"this_property": ["Our DFT code, r²SCAN single point, 2 runs (12 atoms): 12 s (36 k-points) and 18 s (5×5×5 k-mesh) on 4 vCPUs (AMD EPYC 9R45).", "Our DFT code, r²SCAN single point with band energies, 3 runs (12 atoms): from 23 s (36 k-points, bands at 5 k-points) to 43 s (36 k-points, bands at 75 k-points) on 4 vCPUs (Intel Xeon), summing to 99 s.", "Our DFT code, HSE06 single point (12 atoms, 36 k-points): 84 s on 16 vCPUs (Intel Xeon).", "Our DFT code, r²SCAN DFPT Γ-point phonons, permittivity and Born charges with their ground state (12 atoms, 48 k-points, further k-points of its own for the field's response): 95 s on 16 vCPUs (AMD EPYC).", "pydefect, finite-size charge corrections, 10 runs: 1 to 3 s each on 4 vCPUs, summing to 20 s.", "Its runs, timed or not, include those on the perfect crystal, and the semilocal search for the defect's structures."]}}